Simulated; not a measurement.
{"formula": "Sc", "space_group": "P6_3/mmc", "property": "the elastic constants, and the bulk, shear and Young's moduli", "method": {"name": "small strains, starting from the crystal as relaxed in RPBE", "program": "our DFT code", "run_in": "RPBE", "as_run": ["The extrapolation takes each constant to change with the square of the strain.", "Our DFT code strained the relaxed crystal, in RPBE."], "in_general": "The cell is strained slightly along each independent direction, its atoms are relaxed, and the elastic constants are read from the stresses, in the ground state's own method and magnetic order. The moduli are Hill's means for a dense polycrystal at 0 K. They say how a perfect crystal gives at first, and nothing of when it yields or breaks. Our DFT code, VASP or ABINIT gives the forces and stresses, and our own scripts fit the constants to them. Outside our DFT code they also relax the atoms, and they correct VASP's stress for its cutoff."}, "notes": ["Our DFT code strained the relaxed crystal, in RPBE."], "values": {"bulk_modulus_in_GPa": 51, "shear_modulus_in_GPa": 27, "Young's_modulus_in_GPa": 68}, "structure": {"cell": {"a": 3.341, "c": 5.315}, "sites": [["Sc", "2c", "1/3", "2/3", 0.25]], "relaxed_in": "RPBE", "starting_structure": "a measured one from the Crystallography Open Database"}, "notes_on_the_results": {"notes": ["Elastic constants in GPa (atoms relaxed under strains of about 2% and 1%, extrapolated to zero strain, x along a and y in the plane of a and b): C₁₁ = 86.3, C₁₂ = 30.1, C₁₃ = 39.4, C₃₃ = 67.8, C₄₄ = 33.0.", "A polycrystal, by Hill's mean: bulk modulus 50.8 GPa, shear modulus 26.6 GPa, Young's modulus 67.9 GPa, Poisson's ratio 0.28.", "The extrapolation takes each constant to change with the square of the strain. For its size, C₃₃ changes most: it is 79.5 GPa under strains of about 2%, and 70.7 under 1%.", "The softest strain's stiffness, which is the constants' least eigenvalue, is 45.4 GPa under strains of about 2%, 34.8 under 1%, and 31.3 when extrapolated. The extrapolation is least sure for whatever changes much with the strain.", "A metal's strains are usually 2%, and under smaller ones its constants can depend more on the k-mesh."]}, "run_times": {"this_calculation": ["Our DFT code, RPBE relaxation in a fixed cell for the elastic constants, 5 runs (2 atoms, 9,216 k-points, spin-polarised): from 4 s (1 step) to 41 s (3 steps) on 16 vCPUs (AMD EPYC), summing to 90 s.", "Our DFT code, RPBE relaxation in a fixed cell for the elastic constants, 4 runs (2 atoms, 9,216 k-points, spin-polarised): from 33 s (1 step) to 5.1 min (3 steps) on 4 vCPUs (Intel Xeon), summing to 9.9 min.", "Together these used 64 vCPU-minutes."]}}